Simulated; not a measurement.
{"molecule": "P(NH2)(NHtBu)2", "what": "How aminobis(tert-butylamino)phosphine ionises, takes up an electron and breaks into ions, in the gas", "formula": "C8H22N3P", "ligands": {"NH2": "amido", "NHtBu": "tert-butylamido"}, "about": "Each species is calculated as one molecule in vacuum, in its lowest form found. Molecules are chosen to fill series, and some have never been made.", "series": ["The ions of M(NH2)(NHtBu)2, in the gas", "The ions of P(NH2)X2, in the gas", "Ions by the loss of NH2 from M(NH2)(NHtBu)2, in the gas", "Ions by the loss of NH2 from P(NH2)X2, in the gas", "Ions by the loss of NHtBu from M(NH2)(NHtBu)2, in the gas", "Ions by the loss of X from P(NH2)X2, in the gas"], "method": {"program": "PySCF 2.15.1, with density fitting. Our own code converges most of its orbitals, by direct minimisation, moves the atoms, and does some of its sums in a faster order.", "structures": "Relaxed in ωB97X-D3(BJ) and def2-TZVP (def2-SVP on C and H past 12 atoms), with core potentials beyond Kr, and with diffuse s and p functions for an anion. Differences of its forces gave the harmonic vibrations. Hirshfeld's charges and spins rest on spherical, spin-restricted Hartree–Fock atoms in their ground configurations, with fractional fillings.", "search": "A neutral's shapes, conformers and spins were searched with the learned potential OrbMol-v2, and then with DFT. Each ion was relaxed in its likely spins, first in def2-SVP, from the neutral's structure, from forms that the potential proposed and, with up to 8 atoms, from stretched and bent ones. It's the lowest form that any start reached, even if its bonds changed. Other isomers weren't searched for, and may lie lower.", "energies": "Differences of single points on those structures, with all electrons and scalar relativity (X2C), in x2c-TZVPPall with diffuse s, p and d functions (on H, x2c-TZVPall with a diffuse s). Each electronic state is the lowest found in ωB97X-D3(BJ), and the other methods start from it. Open shells are unrestricted, and so is a singlet where that was found to lower it. The main method is ωB97M-V, whose VV10 term is added after convergence, and B2GP-PLYP is a double hybrid. Each species has the spin that is lowest in ωB97M-V, unless all three other functionals put another lower. PBE0, and r²SCAN more so, tend to spread a hole or an extra electron too widely, which makes such ions too stable. An anion counts only if it holds its electron, in ωB97M-V and at its own structure, since the energy of one that doesn't depends on the basis.", "shared_terms": "Every method's value includes the same spin–orbit shift, from two-component X2C with Boettger's screening, in a split-valence basis, with 30% exact and 70% non-collinear Slater exchange, whose spin part is scaled where a transition metal's spin would otherwise change. In tests that scaling itself lowered a state by up to 0.14 eV (2% of an ionisation energy), and which states had it isn't recorded. The shift can also miss much of a degenerate level's lowering, which matters most in small radicals of heavy metals. Adiabatic values and thresholds are for 0 K, with the same unscaled zero-point energies. Vertical ones have none. An affinity is positive where the anion lies below the neutral.", "neutrals_whose_search_was_refined_in_PBE0-D3(BJ)_in_dft": ["P(NH2)(NHtBu)2", "P(NHtBu)2", "NH2", "NHtBu"]}, "checks_against_measurements": ["On 58 measured vertical ionisation energies of main-group molecules (all closed-shell, and mostly halides, hydrides and organics), ωB97M-V is off by a mean of 0.14 eV (1.3%), which passes the limit of 3% that was set beforehand, as do its trends. It had no case like this one, so this counts as unchecked.", "On 34 measured adiabatic ionisation energies of main-group molecules (mostly small hydrides, halides and alkyls, and none of Ga, In, Sn or Zn), ωB97M-V is off by a mean of 0.16 eV (1.6%), which passes the limit of 3% that was set beforehand, as do its trends. It had no case like this one, so this counts as unchecked.", "On 16 measured thresholds of dissociative ionisation (of halomethanes, three hydrides and three carbonyls), ωB97M-V is off by a mean of 0.25 eV (2.1%), which passes the limit of 3% that was set beforehand, as do its trends. It had no case like this one, so this counts as unchecked.", "Vertical affinities and the other thresholds have no check of their own."], "check_of_the_search": "120 of these molecules, of up to 25 atoms, were drawn at random and calculated again from other starts, with twice the search. Of 63 main-group ones, 59 kept their ionisation energies and adiabatic affinity within 0.05 eV (about 0.5% of an ionisation energy), and in 1 a value changed by over 0.2 eV or only one search found the ion. Of 57 with a transition metal, 54 kept their ionisation energies and adiabatic affinity within 0.05 eV (about 0.5% of an ionisation energy), and in none a value changed by over 0.2 eV or only one search found the ion.", "check_in_a_second_code": "Psi4 1.11 repeated ωB97M-V's single points for 56 small molecules drawn at random, from its own first guess and with no search for the electronic state. Of 99 adiabatic ionisation energies and affinities, 88 agree within 0.02 eV (about 0.2% of an ionisation energy, or 1% of an affinity), and 9 differ by over 0.1 eV. In 8 of those Psi4's total energies are the higher, as they would be if it stopped in a higher state. The median difference is 0.3 meV. ", "ionisation": {"vertical_ionisation_energy": {"eV": {"ωB97M-V": 7.89, "PBE0-D3(BJ)": 7.63, "r²SCAN-D4": 7.47, "B2GP-PLYP-D3(BJ)": 7.81}, "agreement": "They agree on its sign, and span 0.42 eV (5% of ωB97M-V's).", "of_which_eV": {"spin–orbit": 0.0}}, "adiabatic_ionisation_energy": {"eV": {"ωB97M-V": 6.84, "PBE0-D3(BJ)": 6.59, "r²SCAN-D4": 6.5, "B2GP-PLYP-D3(BJ)": 6.71}, "agreement": "They agree on its sign, and span 0.34 eV (5% of ωB97M-V's).", "of_which_eV": {"zero-point": 0.01, "spin–orbit": 0.0}}, "the_ion's_relaxation_from_the_neutral's_structure_in_ωB97M-V_eV": -1.06, "the_orbital_that_is_emptied_in_ωB97M-V": {"percent_on": {"N 2p": 37, "P 3p": 35, "P 3s": 14, "H 1s": 6}, "rms_radius_Å": 1.9, "without_that_electron_it_is_a": "doublet"}}, "attachment": {"notes": ["At the neutral's structure, P(NH2)(NHtBu)2⁻ isn't bound in these calculations, so no vertical affinity is given.", "No form of P(NH2)(NHtBu)2⁻ was found that holds its electron and lies less than 1 eV above P(NH2)(NHtBu)2, in ωB97X-D3(BJ) and without zero-point energy."]}, "breaking": {"a_threshold_is": "The least energy that an electron has to bring, for two parts at rest in their lowest forms. An ion can appear later than that, since no barrier or rate of breaking is calculated, and attachment happens only at the molecule's resonances, which aren't calculated either. A negative threshold means that the step gives out energy. To break a bond into neutrals or an ion pair, an electron usually has to excite the molecule first, which can take several eV more than the energy given. Only the breaks that are listed were calculated, and another, such as one within a ligand or the loss of H2 or HX, may need less.", "breaks": [{"parts": [{"species": "P(NHtBu)2", "name": "bis(tert-butylamido)phosphorus", "spins": {"P(NHtBu)2": "doublet", "P(NHtBu)2⁺": "singlet", "P(NHtBu)2⁻": "singlet"}, "in_ωB97M-V_eV": {"adiabatic ionisation energy": 5.11, "adiabatic electron affinity": 0.64}}, {"species": "NH2", "name": "amino radical", "spins": {"NH2": "doublet", "NH2⁺": "triplet", "NH2⁻": "singlet"}, "in_ωB97M-V_eV": {"adiabatic ionisation energy": 11.11, "adiabatic electron affinity": 0.67}}], "thresholds": [{"bond dissociation energy at 0 K": "P(NH2)(NHtBu)2 → P(NHtBu)2 + NH2", "eV": {"ωB97M-V": 3.47, "PBE0-D3(BJ)": 3.3, "r²SCAN-D4": 3.15, "B2GP-PLYP-D3(BJ)": 3.34}, "agreement": "They agree on its sign, and span 0.32 eV (9% of ωB97M-V's).", "of_which_eV": {"zero-point": -0.24, "spin–orbit": 0.0}}, {"dissociative ionisation": "e⁻ + P(NH2)(NHtBu)2 → P(NHtBu)2⁺ + NH2 + 2 e⁻", "eV": {"ωB97M-V": 8.57, "PBE0-D3(BJ)": 8.51, "r²SCAN-D4": 8.37, "B2GP-PLYP-D3(BJ)": 8.45}, "agreement": "They agree on its sign, and span 0.20 eV (2% of ωB97M-V's).", "of_which_eV": {"zero-point": -0.18, "spin–orbit": 0.0}, "dissociation_energy_of_P(NH2)(NHtBu)2⁺_into_these_in_ωB97M-V_eV": 1.73}, {"dissociative ionisation": "e⁻ + P(NH2)(NHtBu)2 → P(NHtBu)2 + NH2⁺ + 2 e⁻", "eV": {"ωB97M-V": 14.58, "PBE0-D3(BJ)": 14.39, "r²SCAN-D4": 14.23, "B2GP-PLYP-D3(BJ)": 14.43}, "agreement": "They agree on its sign, and span 0.35 eV (2% of ωB97M-V's).", "of_which_eV": {"zero-point": -0.3, "spin–orbit": 0.0}, "dissociation_energy_of_P(NH2)(NHtBu)2⁺_into_these_in_ωB97M-V_eV": 7.73}, {"dissociative attachment": "e⁻ + P(NH2)(NHtBu)2 → P(NHtBu)2⁻ + NH2", "eV": {"ωB97M-V": 2.83, "PBE0-D3(BJ)": 2.77, "r²SCAN-D4": 2.62, "B2GP-PLYP-D3(BJ)": 2.79}, "agreement": "They agree on its sign, and span 0.21 eV (7% of ωB97M-V's).", "of_which_eV": {"zero-point": -0.31, "spin–orbit": 0.0}}, {"dissociative attachment": "e⁻ + P(NH2)(NHtBu)2 → P(NHtBu)2 + NH2⁻", "eV": {"ωB97M-V": 2.8, "PBE0-D3(BJ)": 2.76, "r²SCAN-D4": 2.62, "B2GP-PLYP-D3(BJ)": 2.7}, "agreement": "They agree on its sign, and span 0.18 eV (6% of ωB97M-V's).", "of_which_eV": {"zero-point": -0.25, "spin–orbit": 0.0}}, {"ion pair": "e⁻ + P(NH2)(NHtBu)2 → P(NHtBu)2⁺ + NH2⁻ + e⁻", "eV": {"ωB97M-V": 7.9, "PBE0-D3(BJ)": 7.97, "r²SCAN-D4": 7.84, "B2GP-PLYP-D3(BJ)": 7.81}, "agreement": "They agree on its sign, and span 0.16 eV (2% of ωB97M-V's).", "of_which_eV": {"zero-point": -0.19, "spin–orbit": 0.0}}]}, {"parts": [{"species": "P(NH2)(NHtBu)", "name": "amido(tert-butylamido)phosphorus", "spins": {"P(NH2)(NHtBu)": "doublet", "P(NH2)(NHtBu)⁺": "singlet", "P(NH2)(NHtBu)⁻": "singlet"}, "in_ωB97M-V_eV": {"adiabatic ionisation energy": 5.45, "adiabatic electron affinity": 0.49}}, {"species": "NHtBu", "name": "tert-butylaminyl radical", "spins": {"NHtBu": "doublet", "NHtBu⁺": "singlet", "NHtBu⁻": "singlet"}, "in_ωB97M-V_eV": {"adiabatic ionisation energy, to NHtBu⁺ (rearranged)": 4.91, "adiabatic electron affinity": 0.74}, "notes": ["NHtBu⁺ has 1 stretched or broken C–C bond (2.46 Å) and 1 new C–N contact at a bonding distance (1.47 Å).", "In the search's def2-SVP, the lowest form with the neutral's bonds is a triplet 4.4 eV higher, which may not be a minimum."]}], "thresholds": [{"bond dissociation energy at 0 K": "P(NH2)(NHtBu)2 → P(NH2)(NHtBu) + NHtBu", "eV": {"ωB97M-V": 3.28, "PBE0-D3(BJ)": 3.09, "r²SCAN-D4": 2.94, "B2GP-PLYP-D3(BJ)": 3.19}, "agreement": "They agree on its sign, and span 0.34 eV (10% of ωB97M-V's).", "of_which_eV": {"zero-point": -0.17, "spin–orbit": 0.0}}, {"dissociative ionisation": "e⁻ + P(NH2)(NHtBu)2 → P(NH2)(NHtBu)⁺ + NHtBu + 2 e⁻", "eV": {"ωB97M-V": 8.73, "PBE0-D3(BJ)": 8.69, "r²SCAN-D4": 8.53, "B2GP-PLYP-D3(BJ)": 8.68}, "agreement": "They agree on its sign, and span 0.20 eV (2% of ωB97M-V's).", "of_which_eV": {"zero-point": -0.11, "spin–orbit": 0.0}, "dissociation_energy_of_P(NH2)(NHtBu)2⁺_into_these_in_ωB97M-V_eV": 1.89}, {"dissociative ionisation": "e⁻ + P(NH2)(NHtBu)2 → P(NH2)(NHtBu) + NHtBu⁺ (rearranged) + 2 e⁻", "eV": {"ωB97M-V": 8.19, "PBE0-D3(BJ)": 8.03, "r²SCAN-D4": 7.97, "B2GP-PLYP-D3(BJ)": 8.11}, "agreement": "They agree on its sign, and span 0.22 eV (3% of ωB97M-V's).", "of_which_eV": {"zero-point": -0.06, "spin–orbit": 0.0}, "dissociation_energy_of_P(NH2)(NHtBu)2⁺_into_these_in_ωB97M-V_eV": 1.35}, {"dissociative attachment": "e⁻ + P(NH2)(NHtBu)2 → P(NH2)(NHtBu)⁻ + NHtBu", "eV": {"ωB97M-V": 2.79, "PBE0-D3(BJ)": 2.71, "r²SCAN-D4": 2.56, "B2GP-PLYP-D3(BJ)": 2.79}, "agreement": "They agree on its sign, and span 0.23 eV (8% of ωB97M-V's).", "of_which_eV": {"zero-point": -0.21, "spin–orbit": 0.0}}, {"dissociative attachment": "e⁻ + P(NH2)(NHtBu)2 → P(NH2)(NHtBu) + NHtBu⁻", "eV": {"ωB97M-V": 2.54, "PBE0-D3(BJ)": 2.48, "r²SCAN-D4": 2.3, "B2GP-PLYP-D3(BJ)": 2.46}, "agreement": "They agree on its sign, and span 0.24 eV (9% of ωB97M-V's).", "of_which_eV": {"zero-point": -0.23, "spin–orbit": 0.0}}, {"ion pair": "e⁻ + P(NH2)(NHtBu)2 → P(NH2)(NHtBu)⁻ + NHtBu⁺ (rearranged) + e⁻", "eV": {"ωB97M-V": 7.7, "PBE0-D3(BJ)": 7.66, "r²SCAN-D4": 7.6, "B2GP-PLYP-D3(BJ)": 7.7}, "agreement": "They agree on its sign, and span 0.10 eV (1% of ωB97M-V's).", "of_which_eV": {"zero-point": -0.1, "spin–orbit": 0.0}}]}], "notes": ["In ωB97M-V the lowest dissociative ionisation here is e⁻ + P(NH2)(NHtBu)2 → P(NH2)(NHtBu) + NHtBu⁺ (rearranged) + 2 e⁻, at 8.19 eV. It's the lowest in the other methods too.", "Of the thresholds given, the lowest whose ion keeps its own bonds is e⁻ + P(NH2)(NHtBu)2 → P(NHtBu)2⁺ + NH2 + 2 e⁻, at 8.57 eV.", "In ωB97M-V the lowest dissociative attachment here is e⁻ + P(NH2)(NHtBu)2 → P(NH2)(NHtBu) + NHtBu⁻, at 2.54 eV. It's the lowest in the other methods too."]}, "structures": [{"species": "P(NH2)(NHtBu)2", "spin": "singlet", "in_ωB97X-D3(BJ)": {"parts": [{"part": "P", "count": 1, "Hirshfeld_charge_e": 0.21}, {"part": "NH2", "count": 1, "distances_Å": {"P–N": 1.741}, "Hirshfeld_charge_e": -0.08}, {"part": "NHtBu", "count": 2, "distances_Å": {"P–N": 1.69}, "Hirshfeld_charge_e": -0.06}], "angles_degrees": {"N–P–N": [93, 98, 107]}, "zero_point_energy_eV": 8.361, "atoms_Å": "P 0.000 0.000 0.000; N -0.656 -1.541 0.476; H -1.043 -2.037 -0.320; H -1.396 -1.416 1.159; C 1.340 1.157 -2.566; C 2.119 0.074 -1.813; C 2.734 -0.906 -2.821; C 3.233 0.721 -0.972; N 1.198 -0.702 -0.964; H 0.934 1.915 -1.880; H 0.497 0.713 -3.118; H 2.004 1.664 -3.283; H 1.949 -1.360 -3.443; H 3.270 -1.716 -2.299; H 3.455 -0.393 -3.477; H 3.939 1.276 -1.611; H 3.800 -0.049 -0.424; H 2.806 1.411 -0.231; H 1.656 -1.493 -0.521; C 0.368 2.829 1.488; C 0.277 1.535 2.306; C -1.167 1.323 2.791; C 1.221 1.624 3.510; N 0.730 0.402 1.478; H -0.285 2.783 0.604; H 0.061 3.692 2.100; H 1.401 2.992 1.145; H -1.247 0.386 3.368; H -1.855 1.262 1.932; H -1.503 2.151 3.436; H 2.259 1.770 3.174; H 0.942 2.465 4.164; H 1.179 0.700 4.110; H 1.046 -0.391 2.026"}}, {"species": "P(NH2)(NHtBu)2⁺", "spin": "doublet", "⟨S²⟩_in_ωB97M-V": 0.75, "starts_relaxed": {"by the learned potential": 38, "by DFT": 3}, "in_ωB97X-D3(BJ)": {"parts": [{"part": "P", "count": 1, "Hirshfeld_charge_e": 0.45, "Hirshfeld_spin": 0.47}, {"part": "NH2", "count": 1, "distances_Å": {"P–N": 1.646}, "Hirshfeld_charge_e": 0.12, "Hirshfeld_spin": 0.14}, {"part": "NHtBu", "count": 2, "distances_Å": {"P–N": 1.634}, "Hirshfeld_charge_e": 0.22, "Hirshfeld_spin": 0.2}], "angles_degrees": {"N–P–N": [107, 108, 109]}, "zero_point_energy_eV": 8.374, "atoms_Å": "P 0.000 0.000 0.000; N -0.586 -1.398 0.640; H -1.221 -1.968 0.097; H -0.708 -1.464 1.641; C 1.548 1.832 -1.879; C 1.904 0.351 -2.004; C 1.299 -0.244 -3.279; C 3.423 0.156 -1.976; N 1.356 -0.387 -0.826; H 1.973 2.280 -0.969; H 0.456 1.989 -1.878; H 1.952 2.378 -2.743; H 0.206 -0.111 -3.293; H 1.522 -1.319 -3.358; H 1.716 0.252 -4.169; H 3.882 0.661 -2.839; H 3.686 -0.912 -2.035; H 3.859 0.573 -1.056; H 1.603 -1.370 -0.793; C -0.464 3.316 1.038; C -0.537 2.016 1.845; C -1.961 1.461 1.843; C -0.043 2.235 3.277; N 0.381 1.009 1.230; H -0.820 3.161 0.008; H -1.091 4.090 1.504; H 0.569 3.698 0.996; H -2.038 0.538 2.439; H -2.321 1.259 0.820; H -2.642 2.202 2.285; H 0.993 2.612 3.286; H -0.674 2.981 3.782; H -0.078 1.300 3.856; H 1.364 1.252 1.279"}}], "run_times": ["ωB97X-D3(BJ) relaxations of a neutral species, with its vibrations, and its single points in four functionals and with spin–orbit coupling, and its ions at that structure, its Hartree–Fock orbitals and its dipole in small fields, in PySCF, 2 runs (31 to 34 atoms): 1,632 to 1,655 s each on 16 vCPUs (AMD EPYC).", "search over the ions' shapes, conformers and spins, with the learned potential OrbMol-v2, 5 runs (3 to 34 atoms): 16 to 328 s each on 4 vCPUs (AMD EPYC, Intel Xeon).", "ωB97X-D3(BJ) relaxations of a cation, with its vibrations, and its single points in four functionals and with spin–orbit coupling, in PySCF, 2 runs (31 to 34 atoms): 1,769 to 3,217 s each on 16 vCPUs (AMD EPYC, Intel Xeon).", "ωB97X-D3(BJ) relaxations of an anion, in PySCF (34 atoms): 630 s on 16 vCPUs (Intel Xeon).", "ωB97X-D3(BJ) relaxations of an anion, with its vibrations, and its single points in four functionals and with spin–orbit coupling, in PySCF (31 atoms): 2,323 s on 16 vCPUs (AMD EPYC).", "ωB97X-D3(BJ) relaxations of a neutral species, with its vibrations, and its single points in four functionals and with spin–orbit coupling, and its ions at that structure, its Hartree–Fock orbitals and its dipole in small fields, in PySCF, 2 runs (3 to 15 atoms): 36 to 925 s each on 4 vCPUs (AMD EPYC).", "ωB97X-D3(BJ) relaxations of a cation, with its vibrations, and its single points in four functionals and with spin–orbit coupling, in PySCF, 2 runs (3 to 15 atoms): 22 to 662 s each on 4 vCPUs (AMD EPYC).", "ωB97X-D3(BJ) relaxations of an anion, with its vibrations, and its single points in four functionals and with spin–orbit coupling, in PySCF, 2 runs (3 to 15 atoms): 26 to 408 s each on 4 vCPUs (AMD EPYC).", "search over shapes, conformers and spins, with the learned potential OrbMol-v2 (19 atoms): 67 s on 4 vCPUs (AMD EPYC).", "ωB97X-D3(BJ) relaxations of a neutral species, with its vibrations, and its single points in four functionals and with spin–orbit coupling, and its ions at that structure, its Hartree–Fock orbitals and its dipole in small fields, in PySCF (19 atoms): 979 s on 8 vCPUs (AMD EPYC).", "ωB97X-D3(BJ) relaxations of a cation, with its vibrations, and its single points in four functionals and with spin–orbit coupling, in PySCF (19 atoms): 507 s on 8 vCPUs (AMD EPYC).", "ωB97X-D3(BJ) relaxations of an anion, with its vibrations, and its single points in four functionals and with spin–orbit coupling, in PySCF (19 atoms): 757 s on 8 vCPUs (AMD EPYC)."]}